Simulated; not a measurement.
{"material": "CuZn(110) on NiSi₂(110) (fluorite structure)", "family": "metal films on silicides and a germanide", "design": {"metal": "CuZn(110)", "substrate": "NiSi2(110)"}, "interface": "CuZn(110) on NiSi₂(110) (fluorite structure)", "metal_structure": "caesium chloride", "model": "A clean film on a clean face, at 0 K. It is strained to a common cell with at least six of its atoms to a layer, and never to a smaller one or a multiple of that, even where the two lattices match, so it usually meets the face at many different sites. The work of adhesion is the work to part them, or twice the metal's surface energy if that is less. The contact angle follows from it by the Young–Dupré equation.", "method": "r²SCAN+rVV10 with PAW at 450 eV, in the DFT code. The learned potential PET-MAD searched for the face's reconstruction and the film's placing, and DFT relaxed the lowest that it found, with the ceramic's lower half held and the film's outer layers rigid. There is no dipole correction. Each material's crystal and surface energy, and an insulator's band edges, were calculated once beforehand, and aren't among this design's timed runs.", "check_against_measurements": {"summary": "No measurement of wetting was found for these crystals, so the values are unchecked. On insulating oxides and halides, the same method's changes were 0.73 J/m² off, against 0.84 for predicting none.", "properties": {}}, "known_limit": "The work to part is the strained film's, while the metal's surface energy is the unstrained one. The contact angle, the cap on the work of adhesion and any interface energy therefore mix the two, and may be biased where the strain changes the film's area by over 5%, as it does in this cell. The size of that bias wasn't calculated.", "warnings": ["The film is perfectly ordered, and none of its elements is let gather at a face. Its contact angle is only formal."], "work_of_adhesion_J_per_m2": 2.32, "work_to_part_J_per_m2": 2.32, "work_to_part_before_sides_relax_J_per_m2": 2.63, "work_to_part_by_PET_MAD_J_per_m2": 1.88, "given_back_as_sides_relax_J_per_m2": {"film": 0.18, "ceramic": 0.13}, "contact_angle_degrees": 64, "metal_surface_energy_J_per_m2": 1.61, "ceramic_surface_energy_mean_of_both_faces_J_per_m2": 1.48, "first_layer_above_highest_ceramic_atom_angstrom": 2.01, "first_layer_to_nearest_ceramic_atom": {"Cu–Ni": {"least_angstrom": 2.45, "mean_angstrom": 2.82, "film_atoms": 11, "film_atoms_near_the_least": 7, "near_means_within_angstrom": 0.35}, "Cu–Si": {"least_angstrom": 2.33, "mean_angstrom": 2.45, "film_atoms": 11, "film_atoms_near_the_least": 10, "near_means_within_angstrom": 0.35}, "Zn–Ni": {"least_angstrom": 2.48, "mean_angstrom": 2.93, "film_atoms": 11, "film_atoms_near_the_least": 5, "near_means_within_angstrom": 0.35}, "Zn–Si": {"least_angstrom": 2.41, "mean_angstrom": 2.6, "film_atoms": 11, "film_atoms_near_the_least": 9, "near_means_within_angstrom": 0.35}}, "in_the_top_angstrom_of_a_cell_of_the_bare_face": "2 Si and 1 Ni", "area_angstrom2": 122.6, "film_principal_strains": [-0.0339, -0.0339], "angle_as_laid_between_film_shortest_in_plane_bond_and_face_shortest_repeat_degrees": 44.7, "k_mesh": [3, 2, 1], "crystals": ["NiSi₂ is indexed in Fm-3m, with a = 5.376 Å, as DFT relaxed it. It started from the Crystallography Open Database's entry 1537763, which PET-MAD relaxed first.", "CuZn is indexed in Pm-3m, with a = 2.906 Å, as DFT relaxed it. It started from the Crystallography Open Database's entry 9008814, which PET-MAD relaxed first."], "structure_relaxed_by_PET_MAD": {"cell_angstrom": [[7.603, 5.376, 0.0], [-7.603, 10.752, 0.0], [0.0, 0.0, 27.098]], "elements": ["Ni", "Ni", "Ni", "Ni", "Ni", "Ni", "Si", "Si", "Si", "Si", "Si", "Si", "Si", "Si", "Si", "Si", "Si", "Si", "Ni", "Ni", "Ni", "Ni", "Ni", "Ni", "Si", "Si", "Si", "Si", "Si", "Si", "Si", "Si", "Si", "Si", "Si", "Si", "Ni", "Ni", "Ni", "Ni", "Ni", "Ni", "Si", "Si", "Si", "Si", "Si", "Si", "Si", "Si", "Si", "Si", "Si", "Si", "Ni", "Ni", "Ni", "Ni", "Ni", "Ni", "Si", "Si", "Si", "Si", "Si", "Si", "Si", "Si", "Si", "Si", "Si", "Si", "Ni", "Ni", "Ni", "Ni", "Ni", "Ni", "Si", "Si", "Si", "Si", "Si", "Si", "Si", "Si", "Si", "Si", "Si", "Si", "Zn", "Zn", "Zn", "Zn", "Zn", "Zn", "Zn", "Zn", "Zn", "Zn", "Zn", "Cu", "Cu", "Cu", "Cu", "Cu", "Cu", "Cu", "Cu", "Cu", "Cu", "Cu", "Zn", "Zn", "Zn", "Zn", "Zn", "Zn", "Zn", "Zn", "Zn", "Zn", "Zn", "Cu", "Cu", "Cu", "Cu", "Cu", "Cu", "Cu", "Cu", "Cu", "Cu", "Cu", "Zn", "Zn", "Zn", "Zn", "Zn", "Zn", "Zn", "Zn", "Zn", "Zn", "Zn", "Cu", "Cu", "Cu", "Cu", "Cu", "Cu", "Cu", "Cu", "Cu", "Cu", "Cu", "Zn", "Zn", "Zn", "Zn", "Zn", "Zn", "Zn", "Zn", "Zn", "Zn", "Zn", "Cu", "Cu", "Cu", "Cu", "Cu", "Cu", "Cu", "Cu", "Cu", "Cu", "Cu"], "positions_angstrom": [[-1.903, 8.063, 5.594], [-1.903, 13.44, 5.594], [1.898, 2.687, 5.594], [1.898, 8.063, 5.594], [1.898, 13.44, 5.594], [5.7, 8.063, 5.594], [-3.804, 6.635, 5.5], [-3.804, 12.011, 5.5], [-0.002, 1.258, 5.5], [-0.002, 6.635, 5.5], [-0.002, 12.011, 5.5], [3.799, 6.635, 5.5], [-3.804, 9.492, 5.5], [3.799, 4.116, 5.5], [-0.002, 4.116, 5.5], [-0.002, 9.492, 5.5], [-0.002, 14.868, 5.5], [3.799, 9.492, 5.5], [-3.801, 5.376, 7.509], [-3.801, 10.752, 7.509], [-7.602, 10.752, 7.509], [0.001, 5.376, 7.509], [0.001, 10.752, 7.509], [3.803, 5.376, 7.509], [-1.9, 9.407, 7.402], [-1.9, 14.783, 7.402], [1.901, 4.031, 7.402], [1.901, 9.407, 7.402], [-5.702, 9.407, 7.402], [-1.9, 4.031, 7.402], [-1.901, 6.721, 7.402], [-1.901, 12.097, 7.402], [1.901, 1.345, 7.402], [1.901, 6.721, 7.402], [1.901, 12.097, 7.402], [5.703, 6.721, 7.402], [-1.901, 8.064, 9.35], [-1.901, 13.44, 9.35], [1.901, 2.688, 9.35], [1.901, 8.064, 9.35], [-5.702, 8.064, 9.35], [-1.901, 2.688, 9.35], [-3.802, 6.72, 9.35], [-3.802, 12.096, 9.35], [-0.0, 1.344, 9.35], [-0.0, 6.72, 9.35], [-0.0, 12.096, 9.35], [3.802, 6.72, 9.35], [-3.802, 9.408, 9.35], [3.802, 4.032, 9.35], [-0.0, 4.032, 9.35], [0.0, 9.408, 9.35], [-0.0, 14.785, 9.35], [3.802, 9.408, 9.35], [-3.806, 5.351, 11.264], [-3.806, 10.743, 11.267], [0.005, 0.014, 11.246], [0.001, 5.385, 11.198], [-0.032, 10.733, 11.223], [3.812, 5.406, 11.293], [-1.94, 9.353, 11.297], [-1.908, 14.786, 11.265], [1.925, 4.06, 11.242], [1.875, 9.423, 11.229], [-5.705, 9.417, 11.243], [-1.882, 4.023, 11.258], [-1.921, 6.69, 11.24], [-1.919, 12.086, 11.246], [1.92, 1.375, 11.287], [1.893, 6.737, 11.251], [1.894, 12.073, 11.23], [5.729, 6.734, 11.276], [-1.983, 7.918, 13.13], [-1.891, 13.378, 13.094], [1.951, 2.785, 13.113], [1.801, 8.126, 13.044], [-5.745, 8.076, 13.044], [-1.773, 2.699, 13.114], [-3.964, 6.604, 13.26], [-3.83, 12.085, 13.191], [0.147, 1.304, 13.218], [-0.01, 6.691, 13.112], [0.025, 12.084, 13.078], [3.782, 6.846, 13.158], [-3.813, 9.366, 13.19], [3.908, 4.116, 13.283], [0.063, 4.117, 13.09], [-0.171, 9.416, 13.166], [-0.048, 14.773, 13.107], [3.826, 9.328, 13.135], [-1.088, 17.343, 15.349], [6.104, 10.41, 15.187], [3.258, 10.111, 15.378], [2.549, 14.015, 15.411], [1.983, 17.697, 15.284], [1.202, 21.7, 15.202], [5.48, 14.472, 15.316], [4.819, 18.256, 15.454], [-3.566, 16.674, 15.389], [8.366, 14.877, 15.407], [-0.125, 13.413, 15.477], [-1.834, 15.046, 14.939], [-2.726, 19.094, 15.38], [2.387, 7.683, 15.382], [1.648, 11.822, 14.94], [0.703, 15.7, 15.107], [0.245, 19.424, 15.284], [4.494, 12.255, 15.413], [3.758, 16.1, 15.145], [2.859, 19.93, 15.39], [7.088, 12.673, 15.354], [6.61, 16.564, 14.968], [-0.512, 15.358, 17.344], [-1.173, 19.266, 17.418], [-3.947, 18.774, 17.49], [2.957, 11.959, 17.368], [2.275, 15.863, 17.314], [1.552, 19.73, 17.475], [5.761, 12.45, 17.5], [5.092, 16.342, 17.328], [4.382, 20.242, 17.374], [8.51, 12.918, 17.432], [0.239, 11.463, 17.299], [-2.224, 17.072, 17.508], [4.731, 10.245, 17.384], [1.959, 9.752, 17.519], [1.25, 13.668, 17.528], [0.53, 17.542, 17.36], [-0.147, 21.471, 17.386], [4.03, 14.154, 17.41], [3.319, 18.052, 17.426], [2.586, 21.922, 17.382], [6.812, 14.637, 17.432], [-1.5, 13.157, 17.553], [-0.829, 17.331, 19.543], [6.083, 10.489, 19.543], [3.318, 10.0, 19.543], [2.627, 13.91, 19.543], [1.936, 17.82, 19.543], [1.245, 21.73, 19.543], [5.392, 14.399, 19.543], [4.701, 18.309, 19.543], [-3.594, 16.842, 19.543], [8.157, 14.887, 19.543], [-0.138, 13.421, 19.543], [-1.866, 15.132, 19.543], [-2.557, 19.042, 19.543], [2.281, 7.801, 19.543], [1.59, 11.71, 19.543], [0.899, 15.62, 19.543], [0.208, 19.53, 19.543], [4.355, 12.199, 19.543], [3.664, 16.109, 19.543], [2.973, 20.019, 19.543], [7.12, 12.688, 19.543], [6.429, 16.598, 19.543], [-0.483, 15.376, 21.598], [-1.174, 19.286, 21.598], [-3.939, 18.797, 21.598], [2.973, 11.955, 21.598], [2.282, 15.865, 21.598], [1.59, 19.775, 21.598], [5.738, 12.444, 21.598], [5.046, 16.354, 21.598], [4.355, 20.264, 21.598], [8.502, 12.932, 21.598], [0.208, 11.466, 21.598], [-2.211, 17.087, 21.598], [4.701, 10.244, 21.598], [1.936, 9.756, 21.598], [1.245, 13.666, 21.598], [0.554, 17.576, 21.598], [-0.138, 21.485, 21.598], [4.009, 14.154, 21.598], [3.318, 18.064, 21.598], [2.627, 21.974, 21.598], [6.774, 14.643, 21.598], [-1.52, 13.177, 21.598]]}, "structure_relaxed_by_DFT": {"cell_angstrom": [[7.603, 5.376, 0.0], [-7.603, 10.752, 0.0], [0.0, 0.0, 27.098]], "elements": ["Ni", "Ni", "Ni", "Ni", "Ni", "Ni", "Si", "Si", "Si", "Si", "Si", "Si", "Si", "Si", "Si", "Si", "Si", "Si", "Ni", "Ni", "Ni", "Ni", "Ni", "Ni", "Si", "Si", "Si", "Si", "Si", "Si", "Si", "Si", "Si", "Si", "Si", "Si", "Ni", "Ni", "Ni", "Ni", "Ni", "Ni", "Si", "Si", "Si", "Si", "Si", "Si", "Si", "Si", "Si", "Si", "Si", "Si", "Ni", "Ni", "Ni", "Ni", "Ni", "Ni", "Si", "Si", "Si", "Si", "Si", "Si", "Si", "Si", "Si", "Si", "Si", "Si", "Ni", "Ni", "Ni", "Ni", "Ni", "Ni", "Si", "Si", "Si", "Si", "Si", "Si", "Si", "Si", "Si", "Si", "Si", "Si", "Zn", "Zn", "Zn", "Zn", "Zn", "Zn", "Zn", "Zn", "Zn", "Zn", "Zn", "Cu", "Cu", "Cu", "Cu", "Cu", "Cu", "Cu", "Cu", "Cu", "Cu", "Cu", "Zn", "Zn", "Zn", "Zn", "Zn", "Zn", "Zn", "Zn", "Zn", "Zn", "Zn", "Cu", "Cu", "Cu", "Cu", "Cu", "Cu", "Cu", "Cu", "Cu", "Cu", "Cu", "Zn", "Zn", "Zn", "Zn", "Zn", "Zn", "Zn", "Zn", "Zn", "Zn", "Zn", "Cu", "Cu", "Cu", "Cu", "Cu", "Cu", "Cu", "Cu", "Cu", "Cu", "Cu", "Zn", "Zn", "Zn", "Zn", "Zn", "Zn", "Zn", "Zn", "Zn", "Zn", "Zn", "Cu", "Cu", "Cu", "Cu", "Cu", "Cu", "Cu", "Cu", "Cu", "Cu", "Cu"], "positions_angstrom": [[-1.903, 8.063, 5.594], [-1.903, 13.44, 5.594], [1.898, 2.687, 5.594], [1.898, 8.063, 5.594], [1.898, 13.44, 5.594], [5.7, 8.063, 5.594], [-3.804, 6.635, 5.5], [-3.804, 12.011, 5.5], [-0.002, 1.258, 5.5], [-0.002, 6.635, 5.5], [-0.002, 12.011, 5.5], [3.799, 6.635, 5.5], [-3.804, 9.492, 5.5], [3.799, 4.116, 5.5], [-0.002, 4.116, 5.5], [-0.002, 9.492, 5.5], [-0.002, 14.868, 5.5], [3.799, 9.492, 5.5], [-3.801, 5.376, 7.509], [-3.801, 10.752, 7.509], [-7.602, 10.752, 7.509], [0.001, 5.376, 7.509], [0.001, 10.752, 7.509], [3.803, 5.376, 7.509], [-1.9, 9.407, 7.402], [-1.9, 14.783, 7.402], [1.901, 4.031, 7.402], [1.901, 9.407, 7.402], [-5.702, 9.407, 7.402], [-1.9, 4.031, 7.402], [-1.901, 6.721, 7.402], [-1.901, 12.097, 7.402], [1.901, 1.345, 7.402], [1.901, 6.721, 7.402], [1.901, 12.097, 7.402], [5.703, 6.721, 7.402], [-1.901, 8.064, 9.35], [-1.901, 13.44, 9.35], [1.901, 2.688, 9.35], [1.901, 8.064, 9.35], [-5.702, 8.064, 9.35], [-1.901, 2.688, 9.35], [-3.802, 6.72, 9.35], [-3.802, 12.096, 9.35], [0.0, 1.344, 9.35], [0.0, 6.72, 9.35], [0.0, 12.096, 9.35], [3.802, 6.72, 9.35], [-3.802, 9.408, 9.35], [3.802, 4.032, 9.35], [0.0, 4.032, 9.35], [0.0, 9.408, 9.35], [0.0, 14.785, 9.35], [3.802, 9.408, 9.35], [-3.808, 5.356, 11.257], [-3.804, 10.741, 11.256], [0.011, 0.013, 11.23], [0.005, 5.387, 11.18], [-0.032, 10.734, 11.215], [3.825, 5.402, 11.287], [-1.938, 9.352, 11.282], [-1.9, 14.785, 11.256], [1.928, 4.063, 11.234], [1.875, 9.429, 11.204], [-5.703, 9.417, 11.233], [-1.876, 4.03, 11.24], [-1.919, 6.689, 11.228], [-1.918, 12.085, 11.235], [1.922, 1.376, 11.274], [1.896, 6.729, 11.231], [1.892, 12.075, 11.222], [5.738, 6.735, 11.257], [-1.963, 7.924, 13.112], [-1.874, 13.386, 13.085], [1.952, 2.78, 13.092], [1.822, 8.124, 13.007], [-5.75, 8.068, 13.036], [-1.765, 2.701, 13.083], [-3.943, 6.64, 13.216], [-3.817, 12.1, 13.148], [0.14, 1.308, 13.184], [0.013, 6.694, 13.094], [0.019, 12.074, 13.074], [3.791, 6.856, 13.127], [-3.814, 9.353, 13.148], [3.91, 4.088, 13.248], [0.067, 4.116, 13.073], [-0.143, 9.405, 13.125], [-0.03, 14.781, 13.086], [3.834, 9.327, 13.11], [-1.067, 17.333, 15.328], [6.107, 10.37, 15.185], [3.264, 10.082, 15.34], [2.557, 14.02, 15.384], [1.996, 17.699, 15.271], [1.176, 21.69, 15.192], [5.478, 14.462, 15.302], [4.809, 18.245, 15.422], [-3.579, 16.688, 15.338], [8.343, 14.883, 15.376], [-0.12, 13.417, 15.441], [-1.849, 15.041, 14.964], [-2.726, 19.058, 15.345], [2.334, 7.678, 15.363], [1.662, 11.821, 14.963], [0.72, 15.692, 15.097], [0.25, 19.408, 15.272], [4.501, 12.227, 15.378], [3.758, 16.095, 15.086], [2.853, 19.945, 15.356], [7.078, 12.654, 15.346], [6.6, 16.572, 14.99], [-0.512, 15.367, 17.31], [-1.182, 19.269, 17.384], [-3.952, 18.782, 17.446], [2.957, 11.96, 17.332], [2.277, 15.88, 17.262], [1.558, 19.735, 17.447], [5.751, 12.462, 17.478], [5.091, 16.333, 17.272], [4.38, 20.245, 17.336], [8.511, 12.914, 17.41], [0.239, 11.468, 17.273], [-2.236, 17.074, 17.466], [4.724, 10.256, 17.352], [1.954, 9.757, 17.479], [1.253, 13.677, 17.498], [0.526, 17.551, 17.357], [-0.154, 21.475, 17.349], [4.011, 14.156, 17.384], [3.334, 18.059, 17.409], [2.594, 21.922, 17.338], [6.822, 14.64, 17.416], [-1.506, 13.162, 17.52], [-0.827, 17.328, 19.509], [6.085, 10.486, 19.509], [3.32, 9.997, 19.509], [2.629, 13.907, 19.509], [1.938, 17.817, 19.509], [1.247, 21.727, 19.509], [5.394, 14.396, 19.509], [4.703, 18.306, 19.509], [-3.592, 16.84, 19.509], [8.159, 14.885, 19.509], [-0.136, 13.418, 19.509], [-1.864, 15.129, 19.509], [-2.555, 19.039, 19.509], [2.283, 7.798, 19.509], [1.592, 11.708, 19.509], [0.901, 15.618, 19.509], [0.21, 19.528, 19.509], [4.357, 12.196, 19.509], [3.666, 16.106, 19.509], [2.975, 20.016, 19.509], [7.122, 12.685, 19.509], [6.431, 16.595, 19.509], [-0.481, 15.373, 21.564], [-1.172, 19.283, 21.564], [-3.937, 18.795, 21.564], [2.975, 11.952, 21.564], [2.284, 15.862, 21.564], [1.592, 19.772, 21.564], [5.74, 12.441, 21.564], [5.048, 16.351, 21.564], [4.357, 20.261, 21.564], [8.504, 12.93, 21.564], [0.21, 11.463, 21.564], [-2.209, 17.084, 21.564], [4.703, 10.242, 21.564], [1.938, 9.753, 21.564], [1.247, 13.663, 21.564], [0.556, 17.573, 21.564], [-0.136, 21.483, 21.564], [4.011, 14.151, 21.564], [3.32, 18.061, 21.564], [2.629, 21.971, 21.564], [6.776, 14.64, 21.564], [-1.518, 13.174, 21.564]]}, "run_times": ["search of a film's placings with PET-MAD (178 atoms): 203 s on 16 vCPUs (AMD EPYC).", "r²SCAN+rVV10 relaxation of a slab, 5 runs (88 to 178 atoms): 61 to 1,069 s each on 16 vCPUs (AMD EPYC, Intel Xeon)."]}